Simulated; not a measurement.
{"title": "Electromigration barriers: the Zr adatom on ZrSi2(130)", "crystal": {"formula": "ZrSi2", "structure": "C49", "space group": "Cmcm (63)", "r²SCAN conventional cell's edges in Å, and its angles": [3.688, 14.866, 3.666, 90.0, 90.0, 90.0]}, "face": "An ideal cut, bare and relaxed, with no search for a reconstruction or segregation. It has Si outermost. Of this plane's 4 ideal cuts it's the lowest in r²SCAN, at the exact composition. Those cuts are all between whole layers. A face with only part of its top layer wasn't among them, and can be lower.", "method": "Plane-wave PAW DFT, in a periodic slab of 76 atoms, 8.4 Å thick, with its lowest layers held, about 15 Å of vacuum and a dipole correction, at the perfect crystal's lattice at 0 K, with no spin–orbit coupling or zero-point energy. The learned potential PET-MAD proposed the starting structures, and gives none of the values. Structures and vibrations are r²SCAN's, without spin, with 0.25 eV of Gaussian smearing and k-points about 0.21 Å⁻¹ apart. Energies are single points on an interpolated mesh that is twice as fine, extrapolated from 0.15 eV of smearing to none, each with a search for lower electronic and magnetic states at 0.27 Å⁻¹. PBEsol and RPBE take those structures, scaled to their own volumes of the crystal. The smooth cutoff's middle is 360 eV in r²SCAN and 360 eV in the others. The vibrations of form 2, form 3, the saddle of hop 6, the saddle of hop 12 and the saddle of hop 15 were run separately, in 21 minutes on an H100, and aren't among its listed runs.", "lab_check": "This method missed its lab check. The main method differed from 11 measured barriers of a metal's own adatom, on faces of Al, Cu, Ir, Rh and W, by 22% on average (9 too high), and gave no value for 1 more. Our limit for passing is 20%. Vacancies, formation energies and compounds' faces are unchecked.", "our_tests": "In r²SCAN, on pure metals, larger slabs moved 47 defects' easiest barriers on average by 5% of their mean size (0.29 eV at most, and 8 by over 10%), their formation energies by 10% (0.22 eV, and 22), and 39 activation energies by 4% (0.28 eV, and 7). Denser k-points moved barriers and activation energies by under 1% on average, and δD's prefactor by up to twofold. Compounds' faces weren't tested so. A search can miss a lower form or route. ", "about": "As this defect travels it carries 1 Zr atom with it. A migration barrier is the highest saddle of the lowest route found on which the defect advances without end, over the lowest form that has the same atoms, which needn't lie on that route. How much it carries depends on its number too, so the activation energy adds its formation energy, with atoms taken from or given to the bulk. That is an effective energy at 300 °C, with the chemical potentials that the bulk's single defects set at the exact composition. δD is its number per area in equilibrium, with its vibrations' entropy, times its diffusion coefficient and an atom's volume, on a terrace with no steps or thermal expansion. Neither δD nor the activation energy is given where it forms for under 0.15 eV in this slab, since a face with so cheap a defect wouldn't stay as it was cut. Rates are from classical harmonic transition-state theory, with the forms in equilibrium with each other, and are poor for barriers under about 0.15 eV. All methods use r²SCAN's vibrations of all the free atoms, in which any mode under 1.0 THz counts as that, but for a saddle's unstable one. Diffusion is that of a walk on the listed hops. A hop with no prefactor of its own takes that of r²SCAN's limiting one, and a form with no vibrations of its own takes the entropy of r²SCAN's lowest. The walk's count of parallel paths can be threefold off. The temperatures stand for a working chip, an accelerated test and the hottest step in making its wiring, at zero pressure. The current's force isn't calculated here. Lengths are in Å, volumes in Å³, charges in e and moments in μB. Bader charges are rough, and are left out where the program found their basins unstable. In r²SCAN the Zr adatom on (130) rests at 0 K as Si vacancy, Si adatom and Zr adatom, which is 0.24 eV lower, and its barrier counts from there.", "search": {"about": "The potential tried the extra atom's hops, alone and in exchange with a neighbour. The defect could have at most two further misplaced atoms or empty sites, within about 5 Å, and no deeper than 1.6 Å. That width left out its displaced neighbours. A second search, from another seed, went on from the first. It sought no saddle over 7 eV. r²SCAN screened the likely hops by single points, and refined the lowest routes by climbing-image elastic bands.", "on the potential": {"forms": 55, "elastic bands": 828}, "in r²SCAN": {"single points": 54, "relaxations": 24, "elastic bands": 31}}, "effective formation energy of its lowest form, eV": {"r²SCAN": 1.68, "PBEsol": 1.84, "RPBE": 1.58, "spread": "0.27 eV, or 16% of their mean size"}, "supercell": [[7.3328, -9.2654, 0.0], [7.3328, 9.2654, 0.0], [0.0, 0.0, 24.0]], "top layers of the clean face, in r²SCAN": {"Si": {"mean Bader charge": -0.47}, "Zr": {"mean Bader charge": 1.44}}, "forms, with energies over each method's lowest": [{"form": 1, "energy, eV": {"r²SCAN": 0.0, "PBEsol": 0.0, "RPBE": 0.0}, "in r²SCAN": {"parts": [{"part": "Si vacancy", "site's depth under the top": 0.0, "neighbours": {"Si": "2 at 2.30, 1 at 2.51", "Zr": "1 at 2.85, 1 at 2.89, 1 at 3.84"}, "neighbours in the perfect cell": {"Si": "2 at 2.38, 1 at 2.59", "Zr": "2 at 2.86"}, "neighbours' mean Bader charges": {"Si": -0.62, "Zr": 1.39}}, {"part": "Si adatom", "height over the top": 0.91, "straight beneath": "Si, 8.1 down", "neighbours": {"Si": "1 at 2.36, 1 at 2.41", "Zr": "1 at 2.70, 1 at 2.81"}, "Bader charge": -0.42}, {"part": "Zr adatom", "height over the top": 0.6, "straight beneath": "no atom", "neighbours": {"Si": "1 at 2.63, 1 at 2.67, 3 at 2.70 to 2.72", "Zr": "1 at 3.05"}, "Bader charge": 1.28}], "the parts' distances from each other": [2.28, 3.84, 2.7], "other atoms far off any site, with that distance": [["Si", 1.97], ["Si", 0.88], ["Si", 0.71]], "structure": {"elements, in order": "Si24Zr12Si28Zr13", "positions": [[8.2494, -1.4192, 6.5], [8.2494, -4.888, 6.7831], [2.7498, 3.1448, 7.7004], [10.0826, -0.324, 7.9835], [0.9166, 0.7825, 9.4584], [8.2494, -2.6863, 9.7415], [11.9158, -1.4192, 6.5], [4.583, 4.3774, 6.7831], [6.4162, 3.1448, 7.7004], [13.749, -0.324, 7.9835], [4.583, 0.7825, 9.4584], [11.9158, -2.6863, 9.7415], [8.2494, 7.8462, 6.5], [8.2494, 4.3774, 6.7831], [10.0826, 3.1448, 7.7004], [2.7498, -0.324, 7.9835], [8.2494, 0.7825, 9.4584], [8.2494, 6.5791, 9.7415], [4.583, -1.4192, 6.5], [4.583, -4.888, 6.7831], [6.4162, -6.1206, 7.7004], [6.4162, -0.324, 7.9835], [11.9158, 0.7825, 9.4584], [4.583, -2.6863, 9.7415], [8.2494, -7.8682, 6.7025], [10.0826, -3.1404, 7.781], [8.2494, -5.6665, 9.6609], [4.583, 1.3972, 6.7025], [6.4162, 6.125, 7.781], [4.583, 3.5989, 9.6609], [8.2494, 1.3972, 6.7025], [2.7498, -3.1404, 7.781], [8.2494, 3.5989, 9.6609], [11.9158, 1.3972, 6.7025], [6.4162, -3.1404, 7.781], [4.583, -5.6665, 9.6609], [10.0682, -3.9012, 10.6548], [2.739, 1.8377, 10.9304], [8.2149, -6.3536, 12.3928], [8.2682, -0.5454, 12.8792], [10.0885, -1.6242, 13.9412], [9.9576, -5.2509, 13.7088], [10.3389, -6.2382, 15.8181], [6.425, 5.3476, 10.6994], [6.42, 1.8671, 10.9611], [4.5413, 2.9136, 12.2636], [11.9159, -0.5754, 12.8141], [6.4283, 7.7068, 13.902], [5.0096, 3.4613, 14.5558], [6.2937, 5.602, 14.9767], [10.0796, 5.3626, 10.6589], [10.1032, 1.8353, 10.9331], [8.2802, 2.9178, 12.2954], [0.9257, -0.5382, 12.8309], [2.7554, -1.6131, 13.8306], [10.0271, 4.0344, 13.8099], [7.7342, 3.6288, 14.537], [6.411, -3.9058, 10.6598], [6.4116, -7.4231, 10.931], [11.9427, 2.9683, 12.3157], [4.5908, -0.5449, 12.8293], [6.4129, -1.5888, 13.8586], [6.5284, -5.2118, 13.7853], [11.9704, 3.1199, 14.8343], [10.0838, -0.9584, 10.8062], [8.2211, -3.4175, 12.6164], [2.7777, 1.2695, 13.6426], [13.7519, -0.9472, 10.788], [11.9127, -3.4628, 12.6002], [6.4273, 1.3239, 13.6173], [2.747, -0.957, 10.7885], [8.2512, 5.8164, 12.6815], [10.1382, 1.2947, 13.6069], [6.428, -0.9439, 10.802], [4.5706, -3.4615, 12.6344], [6.3592, -8.0052, 13.597], [3.6774, 5.6183, 15.5038]]}}}, {"form": 2, "energy, eV": {"r²SCAN": 0.19, "PBEsol": 0.18, "RPBE": 0.13}, "in r²SCAN": {"parts": [{"part": "Si vacancy", "site's depth under the top": 0.0}, {"part": "Si adatom", "height over the top": 0.22, "straight beneath": "Zr, 7.3 down", "neighbours": {"Si": "1 at 2.31, 1 at 2.32", "Zr": "1 at 2.71"}}, {"part": "Zr adatom", "height over the top": 0.59, "straight beneath": "no atom", "neighbours": {"Si": "1 at 2.59, 1 at 2.68, 1 at 2.71, 1 at 2.75, 1 at 3.10", "Zr": "1 at 3.08"}}], "the parts' distances from each other": [3.41, 5.21, 2.71], "other atoms far off any site, with that distance": [["Si", 1.88]], "its vibrations' entropy over form 1's, in k": 0.3, "its share of these defects at 300 °C": 0.02}}, {"form": 3, "energy, eV": {"r²SCAN": 0.24, "PBEsol": 0.17, "RPBE": 0.22}, "in r²SCAN": {"parts": [{"part": "Zr adatom", "height over the top": 0.6, "straight beneath": "no atom", "neighbours": {"Si": "1 at 2.58, 1 at 2.59, 1 at 2.67, 1 at 2.72, 1 at 2.75", "Zr": "1 at 3.11"}}], "other atoms far off any site, with that distance": [["Si", 2.0], ["Si", 1.95], ["Si", 1.04]], "its vibrations' entropy over form 1's, in k": 0.4, "its share of these defects at 300 °C": 0.01}}, {"form": 4, "energy, eV": {"r²SCAN": 0.33, "PBEsol": 0.24, "RPBE": 0.22}, "in r²SCAN": {"parts": [{"part": "Si vacancy", "site's depth under the top": 0.0}, {"part": "Si vacancy", "site's depth under the top": 0.0}, {"part": "Si adatom", "height over the top": 0.3, "straight beneath": "no atom", "neighbours": {"Si": "1 at 2.34, 1 at 2.40, 1 at 3.12", "Zr": "1 at 2.80, 1 at 2.86"}}, {"part": "Si adatom", "height over the top": 0.32, "straight beneath": "no atom", "neighbours": {"Si": "1 at 2.35, 1 at 2.48", "Zr": "1 at 2.81, 1 at 2.85"}}, {"part": "Zr adatom", "height over the top": 0.65, "straight beneath": "Si, 4.9 down", "neighbours": {"Si": "1 at 2.56, 1 at 2.70, 1 at 2.75, 1 at 2.80, 1 at 2.85, 1 at 2.91"}}], "the parts' distances from each other": [3.67, 3.74, 6.7, 5.88, 6.65, 3.89, 6.22, 5.59, 2.8, 2.85], "other atoms far off any site, with that distance": [["Si", 1.25]]}}, {"form": 5, "energy, eV": {"r²SCAN": 0.33, "PBEsol": 0.21, "RPBE": 0.31}, "in r²SCAN": {"parts": [{"part": "Zr adatom", "height over the top": 0.58, "straight beneath": "no atom", "neighbours": {"Si": "1 at 2.57, 1 at 2.68, 1 at 2.72, 1 at 2.75, 1 at 2.78", "Zr": "1 at 3.17"}}], "other atoms far off any site, with that distance": [["Si", 2.1], ["Si", 1.12], ["Si", 0.73]]}}, {"form": 6, "energy, eV": {"r²SCAN": 0.52, "PBEsol": 0.53, "RPBE": 0.48}, "in r²SCAN": {"parts": [{"part": "Si vacancy", "site's depth under the top": 1.1}, {"part": "Si adatom", "height over the top": 0.87, "straight beneath": "Si, 8.1 down", "neighbours": {"Si": "1 at 2.41, 1 at 2.48, 1 at 2.53", "Zr": "1 at 2.75, 1 at 2.81"}}, {"part": "Zr adatom", "height over the top": 0.57, "straight beneath": "no atom", "neighbours": {"Si": "1 at 2.57, 1 at 2.65, 1 at 2.67, 1 at 2.73, 1 at 2.81", "Zr": "1 at 3.09"}}], "dumbbell": "Si and Si share Si's site, 2.53 Å apart.", "the parts' distances from each other": [4.33, 3.82, 2.81], "other atoms far off any site, with that distance": [["Si", 1.88], ["Si", 0.63], ["Si", 0.6]]}}, {"form": 7, "energy, eV": {"r²SCAN": 0.54, "PBEsol": 0.54, "RPBE": 0.42}, "in r²SCAN": {"parts": [{"part": "Zr adatom", "height over the top": 0.69, "straight beneath": "no atom", "neighbours": {"Si": "2 at 2.73, 1 at 2.75, 2 at 2.82", "Zr": "1 at 3.13"}}], "other atoms far off any site, with that distance": [["Si", 1.9], ["Si", 1.89], ["Si", 0.84]]}}, {"form": 8, "energy, eV": {"r²SCAN": 0.56, "PBEsol": 0.38, "RPBE": 0.45}, "in r²SCAN": {"parts": [{"part": "Zr adatom", "height over the top": 0.55, "straight beneath": "Si, 2.7 down", "neighbours": {"Si": "1 at 2.54, 1 at 2.64, 1 at 2.66, 1 at 2.71", "Zr": "2 at 3.17"}}], "other atoms far off any site, with that distance": [["Si", 1.29], ["Si", 1.16]]}}, {"form": 9, "energy, eV": {"r²SCAN": 0.61, "PBEsol": 0.38, "RPBE": 0.49}, "in r²SCAN": {"parts": [{"part": "Zr adatom", "height over the top": 0.53, "straight beneath": "Si, 2.7 down", "neighbours": {"Si": "1 at 2.63, 2 at 2.67, 1 at 2.71", "Zr": "2 at 3.11"}}], "other atoms far off any site, with that distance": [["Si", 1.0], ["Si", 0.63], ["Si", 0.62]]}}, {"form": 10, "energy, eV": {"r²SCAN": 0.72, "PBEsol": 0.58, "RPBE": 0.64}, "in r²SCAN": {"parts": [{"part": "Zr adatom", "height over the top": 0.6, "straight beneath": "Si, 4.8 down", "neighbours": {"Si": "1 at 2.51, 2 at 2.69, 1 at 2.75"}}], "other atoms far off any site, with that distance": [["Si", 1.93], ["Si", 0.82], ["Si", 0.82]]}}, {"form": 11, "energy, eV": {"r²SCAN": 0.78, "PBEsol": 0.63, "RPBE": 0.75}, "in r²SCAN": {"parts": [{"part": "Si vacancy", "site's depth under the top": 1.1}, {"part": "Si adatom", "height over the top": 0.22, "straight beneath": "no atom", "neighbours": {"Si": "1 at 2.45, 1 at 2.48, 1 at 2.56", "Zr": "1 at 2.76, 1 at 2.87"}}, {"part": "Zr adatom", "height over the top": 0.52, "straight beneath": "Si, 4.8 down", "neighbours": {"Si": "1 at 2.51, 1 at 2.69, 1 at 2.71, 1 at 2.76, 1 at 3.00", "Zr": "1 at 3.22"}}], "the parts' distances from each other": [2.15, 3.87, 2.76], "other atoms far off any site, with that distance": [["Si", 1.86], ["Si", 1.21], ["Si", 0.79], ["Si", 0.76]]}}, {"form": 12, "energy, eV": {"r²SCAN": 0.84, "PBEsol": 0.82, "RPBE": 0.74}, "in r²SCAN": {"parts": [{"part": "Zr adatom", "height over the top": 0.5, "straight beneath": "no atom", "neighbours": {"Si": "1 at 2.60, 1 at 2.65, 1 at 2.82, 1 at 2.87, 1 at 3.04", "Zr": "1 at 2.99"}}], "other atoms far off any site, with that distance": [["Si", 1.89], ["Si", 1.77], ["Si", 0.77], ["Si", 0.75], ["Si", 0.74]]}}, {"form": 13, "energy, eV": {"r²SCAN": 0.94, "PBEsol": 0.75, "RPBE": 0.84}, "in r²SCAN": {"parts": [{"part": "Zr adatom", "height over the top": 0.43, "straight beneath": "Zr, 2.9 down", "neighbours": {"Si": "2 at 2.71, 1 at 2.76, 2 at 2.84", "Zr": "1 at 2.89"}}], "other atoms far off any site, with that distance": [["Si", 0.72]]}}, {"form": 14, "energy, eV": {"r²SCAN": 1.01, "PBEsol": 0.95, "RPBE": 0.83}, "in r²SCAN": {"parts": [{"part": "Si vacancy", "site's depth under the top": 1.1}, {"part": "Si adatom", "height over the top": 1.54, "straight beneath": "Zr, 2.9 down", "neighbours": {"Si": "1 at 2.37, 1 at 2.39", "Zr": "1 at 2.63, 1 at 2.96"}}, {"part": "Zr adatom", "height over the top": 0.58, "straight beneath": "Si, 2.7 down", "neighbours": {"Si": "1 at 2.63, 1 at 2.67, 1 at 2.75, 1 at 2.78, 1 at 2.80", "Zr": "1 at 3.05, 1 at 3.21"}}], "the parts' distances from each other": [5.29, 5.13, 2.63], "other atoms far off any site, with that distance": [["Si", 0.69]]}}, {"form": 15, "energy, eV": {"r²SCAN": 1.03, "PBEsol": 0.82, "RPBE": 0.9}, "in r²SCAN": {"parts": [{"part": "Zr adatom", "height over the top": 0.64, "straight beneath": "no atom", "neighbours": {"Si": "1 at 2.50, 1 at 2.63, 1 at 2.66, 1 at 2.91, 1 at 3.18"}}], "other atoms far off any site, with that distance": [["Si", 0.83], ["Si", 0.73]]}}, {"form": 16, "energy, eV": {"r²SCAN": 1.46, "PBEsol": 1.24, "RPBE": 1.25}, "in r²SCAN": {"parts": [{"part": "Zr on Si's site", "site's depth under the top": 0.0}, {"part": "Si adatom", "height over the top": 0.42, "straight beneath": "no atom", "neighbours": {"Si": "1 at 2.39, 1 at 2.45", "Zr": "1 at 2.56, 1 at 2.82"}}], "the parts' distances from each other, from an antisite's lattice site": [2.28], "other atoms far off any site, with that distance": [["Zr", 1.2], ["Si", 0.75], ["Si", 0.73], ["Si", 0.62]]}}], "hops, with energies likewise": [{"hop": 1, "from form": 5, "to form": 1, "moves": ["Si goes 1.87 Å, from Si's site to off the sites"], "saddle, eV": {"r²SCAN": 0.49, "PBEsol": 0.37, "RPBE": 0.41}}, {"hop": 2, "from form": 1, "to form": 2, "moves": ["Si goes 1.65 Å, from off the sites to Si's site", "Si goes 1.11 Å"], "saddle, eV": {"r²SCAN": 0.46, "PBEsol": 0.38, "RPBE": 0.38}}, {"hop": 3, "from form": 9, "to form": 8, "moves": ["Si goes 0.57 Å", "Si goes 0.53 Å, from Si's site to off the sites"], "saddle, eV": {"r²SCAN": 0.61, "PBEsol": 0.38, "RPBE": 0.49}}, {"hop": 4, "from form": 4, "to form": 11, "moves": ["Si goes 1.72 Å, from off the sites to Si's site", "Si goes 1.73 Å, from Si's site to Si's site", "Si goes 1.28 Å, from Si's site to off the sites", "Si goes 1.07 Å"], "saddle, eV": {"r²SCAN": 0.82, "PBEsol": 0.59, "RPBE": 0.73}, "note": "To within 0.15 Å, its saddle is also that of hop 5, and they share its rate in the diffusion."}, {"hop": 5, "from form": 4, "to form": 11, "moves": ["Si goes 1.74 Å, from Si's site to Si's site", "Si goes 1.64 Å, from off the sites to Si's site", "Si goes 1.26 Å, from Si's site to off the sites", "Si goes 1.03 Å"], "saddle, eV": {"r²SCAN": 0.82, "PBEsol": 0.59, "RPBE": 0.73}, "note": "To within 0.15 Å, its saddle is also that of hop 4, and they share its rate in the diffusion."}, {"hop": 6, "from form": 7, "to form": 2, "moves": ["Si goes 2.68 Å", "Zr goes 0.99 Å"], "saddle, eV": {"r²SCAN": 0.9, "PBEsol": 0.87, "RPBE": 0.73}, "r²SCAN Vineyard prefactor from form 1, THz": 5.4}, {"hop": 7, "from form": 10, "to form": 12, "moves": ["Si goes 1.74 Å, from Si's site to off the sites", "Zr goes 1.14 Å"], "saddle, eV": {"r²SCAN": 1.04, "PBEsol": 0.86, "RPBE": 0.9}, "note": "To within 0.15 Å, its saddle is also that of hop 8, and they share its rate in the diffusion."}, {"hop": 8, "from form": 10, "to form": 12, "moves": ["Si goes 1.74 Å, from Si's site to off the sites", "Zr goes 1.13 Å"], "saddle, eV": {"r²SCAN": 1.04, "PBEsol": 0.86, "RPBE": 0.9}, "note": "To within 0.15 Å, its saddle is also that of hop 7, and they share its rate in the diffusion."}, {"hop": 9, "from form": 5, "to form": 11, "moves": ["Si goes 1.8 Å, from Si's site to off the sites"], "saddle, eV": {"r²SCAN": 1.05, "PBEsol": 0.85, "RPBE": 0.98}, "r²SCAN Vineyard prefactor from form 1, THz": 64.0}, {"hop": 10, "from form": 13, "to form": 6, "moves": ["Si goes 1.88 Å, from Si's site to off the sites", "Si goes 1.75 Å, from Si's site to off the sites", "Si goes 1.52 Å", "Zr goes 1.2 Å"], "saddle, eV": {"r²SCAN": 1.06, "PBEsol": 0.83, "RPBE": 0.93}}, {"hop": 11, "from form": 15, "to form": 6, "moves": ["Si goes 2.04 Å, from Si's site to off the sites", "Si goes 1.52 Å, from Si's site to off the sites", "Si goes 1.21 Å"], "saddle, eV": {"r²SCAN": 1.14, "PBEsol": 0.86, "RPBE": 0.98}}, {"hop": 12, "from form": 1, "to form": 12, "moves": ["Si goes 1.76 Å, from Si's site to off the sites", "Si goes 1.71 Å, from off the sites to Si's site", "Si goes 1.28 Å"], "saddle, eV": {"r²SCAN": 1.17, "PBEsol": 1.05, "RPBE": 1.03}, "r²SCAN Vineyard prefactor from form 1, THz": 84.0}, {"hop": 13, "from form": 14, "to form": 8, "moves": ["Si goes 2.18 Å", "Si goes 1.91 Å, from Si's site to off the sites"], "saddle, eV": {"r²SCAN": 1.28, "PBEsol": 1.16, "RPBE": 1.08}}, {"hop": 14, "from form": 16, "to form": 15, "moves": ["Si goes 2.72 Å, from off the sites to Si's site", "Zr goes 2.81 Å", "Si goes 1.06 Å", "Si goes 1.03 Å"], "saddle, eV": {"r²SCAN": 2.44, "PBEsol": 2.33, "RPBE": 2.21}}, {"hop": 15, "from form": 13, "to form": 9, "moves": ["Zr goes 2.96 Å"], "saddle, eV": {"r²SCAN": 2.58, "PBEsol": 2.25, "RPBE": 2.3}, "r²SCAN Vineyard prefactor from form 1, THz": 1800.0}, {"hop": 16, "from form": 14, "to form": 15, "moves": ["Zr goes 5.34 Å", "Si goes 3.2 Å, from Si's site to Si's site", "Si goes 2.28 Å, from off the sites to Si's site", "Si swings aside and back"], "saddle, eV": {"r²SCAN": 2.74, "PBEsol": 2.61, "RPBE": 2.47}, "r²SCAN Vineyard prefactor from form 1, THz": 140.0}], "directions": {"along [001]": {"the hops in one period of r²SCAN's route, each in some orientation and sense": [9, 4, 5, 9, 1, 2, 6, 6, 2, 1], "limiting hop": {"r²SCAN": 9, "PBEsol": 6, "RPBE": 9}, "migration barrier, eV": {"r²SCAN": 1.05, "PBEsol": 0.87, "RPBE": 0.98, "spread": "0.19 eV, or 20% of their mean size"}, "each method's limiting saddle over the plain Zr adatom on (130), eV": {"r²SCAN": 0.81, "PBEsol": 0.7, "RPBE": 0.76}, "activation energy, with its formation, eV": {"r²SCAN": 2.73, "PBEsol": 2.71, "RPBE": 2.56, "spread": "0.17 eV, or 6% of their mean size"}, "rates": {"r²SCAN unstable mode, i THz": 4.1, "r²SCAN Vineyard prefactor from form 1, in the fixed cell, THz": 64.0, "prefactor in a method with another limiting hop or lowest form, from r²SCAN's vibrations of those, as used, THz": {"PBEsol": 5.4}, "log10 of the passages over one such saddle each way, per second, over the number of defects in the lowest form": {"100 °C": {"r²SCAN": -0.4, "PBEsol": 1.0, "RPBE": 0.5, "spread": 1.4}, "300 °C": {"r²SCAN": 4.5, "PBEsol": 5.1, "RPBE": 5.2, "spread": 0.7}, "400 °C": {"r²SCAN": 5.9, "PBEsol": 6.3, "RPBE": 6.4, "spread": 0.5}}}, "log10 of the defect's own diffusion coefficient at 300 °C, in cm²/s": {"r²SCAN": -11.1, "PBEsol": -10.4, "RPBE": -10.2}, "log10 of δD, in cm³/s": {"100 °C": {"r²SCAN": -46.1, "PBEsol": -46.9, "RPBE": -43.7, "spread": 3.2}, "300 °C": {"r²SCAN": -33.4, "PBEsol": -34.2, "RPBE": -31.6, "spread": 2.6}, "400 °C": {"r²SCAN": -29.9, "PBEsol": -30.6, "RPBE": -28.3, "spread": 2.3}}, "limiting saddle, in r²SCAN": {"moving atoms": [{"element": "Si", "off the straight line": 0.06, "neighbours": {"Si": "1 at 2.36, 1 at 2.38, 1 at 2.79", "Zr": "1 at 2.74, 1 at 2.77"}, "Bader charge": -0.52}], "structure": {"elements, in order": "Si24Zr12Si28Zr13", "positions": [[8.2494, -1.4192, 6.5], [8.2494, -4.888, 6.7831], [2.7498, 3.1448, 7.7004], [10.0826, -0.324, 7.9835], [0.9166, 0.7825, 9.4584], [8.2494, -2.6863, 9.7415], [11.9158, -1.4192, 6.5], [4.583, 4.3774, 6.7831], [6.4162, 3.1448, 7.7004], [13.749, -0.324, 7.9835], [4.583, 0.7825, 9.4584], [11.9158, -2.6863, 9.7415], [8.2494, 7.8462, 6.5], [8.2494, 4.3774, 6.7831], [10.0826, 3.1448, 7.7004], [2.7498, -0.324, 7.9835], [8.2494, 0.7825, 9.4584], [8.2494, 6.5791, 9.7415], [4.583, -1.4192, 6.5], [4.583, -4.888, 6.7831], [6.4162, -6.1206, 7.7004], [6.4162, -0.324, 7.9835], [11.9158, 0.7825, 9.4584], [4.583, -2.6863, 9.7415], [8.2494, -7.8682, 6.7025], [10.0826, -3.1404, 7.781], [8.2494, -5.6665, 9.6609], [4.583, 1.3972, 6.7025], [6.4162, 6.125, 7.781], [4.583, 3.5989, 9.6609], [8.2494, 1.3972, 6.7025], [2.7498, -3.1404, 7.781], [8.2494, 3.5989, 9.6609], [11.9158, 1.3972, 6.7025], [6.4162, -3.1404, 7.781], [4.583, -5.6665, 9.6609], [10.0834, -3.89, 10.624], [2.735, 1.8314, 10.9381], [8.2264, -6.3543, 12.3254], [8.2674, -0.5806, 12.9388], [10.1279, -1.6736, 13.9824], [10.1048, -5.2726, 13.3476], [8.3618, -5.6727, 15.0365], [6.4272, 5.3498, 10.6907], [6.4489, 1.8473, 10.9482], [4.6181, 2.8525, 12.2376], [11.9202, -0.5418, 12.8696], [6.4192, 7.7129, 13.9218], [4.8322, 3.3515, 14.6502], [5.9461, 5.6445, 15.1064], [10.0773, 5.3596, 10.6634], [10.0718, 1.8389, 10.9474], [8.2542, 2.9428, 12.3296], [0.9153, -0.5118, 12.8571], [2.7374, -1.6197, 13.8343], [9.8288, 4.038, 13.8932], [7.4478, 3.8181, 14.4949], [6.4055, -3.9068, 10.6871], [6.403, -7.4068, 10.9665], [11.9014, 2.8828, 12.2389], [4.5947, -0.569, 12.8806], [6.4158, -1.6429, 13.9476], [6.4751, -4.3897, 14.4204], [11.977, 3.3597, 14.5637], [10.0842, -0.9504, 10.8283], [8.2705, -3.4234, 12.5834], [2.762, 1.3016, 13.6292], [13.7519, -0.9328, 10.8069], [11.9169, -3.4275, 12.5763], [6.3985, 1.3346, 13.6436], [2.7481, -0.9514, 10.801], [8.2506, 5.8546, 12.6295], [10.0957, 1.291, 13.6101], [6.4251, -0.9575, 10.8373], [4.5319, -3.48, 12.6744], [6.4215, -7.9167, 13.68], [3.2308, 5.3393, 15.4492]]}}}, "across [001]": {"the hops in one period of r²SCAN's route, each in some orientation and sense": [16, 11, 10, 15, 3, 13], "limiting hop": {"r²SCAN": 16, "PBEsol": 16, "RPBE": 16}, "migration barrier, eV": {"r²SCAN": 2.74, "PBEsol": 2.61, "RPBE": 2.47, "spread": "0.27 eV, or 10% of their mean size"}, "form 1 isn't on this route, whose barrier from its own lowest form is, in eV": {"r²SCAN": 2.21, "PBEsol": 2.23, "RPBE": 2.02}, "each method's limiting saddle over the plain Zr adatom on (130), eV": {"r²SCAN": 2.5, "PBEsol": 2.45, "RPBE": 2.24}, "activation energy, with its formation, eV": {"r²SCAN": 4.41, "PBEsol": 4.46, "RPBE": 4.04, "spread": "0.41 eV, or 10% of their mean size"}, "rates": {"r²SCAN unstable mode, i THz": 1.7, "r²SCAN Vineyard prefactor from form 1, in the fixed cell, THz": 140.0, "log10 of the passages over one such saddle each way, per second, over the number of defects in the lowest form": {"100 °C": {"r²SCAN": -22.8, "PBEsol": -21.2, "RPBE": -19.2, "spread": 3.6}, "300 °C": {"r²SCAN": -9.9, "PBEsol": -8.8, "RPBE": -7.6, "spread": 2.3}, "400 °C": {"r²SCAN": -6.3, "PBEsol": -5.4, "RPBE": -4.3, "spread": 2.0}}}, "log10 of the defect's own diffusion coefficient at 300 °C, in cm²/s": {"r²SCAN": -24.0, "PBEsol": -23.0, "RPBE": -21.7}, "log10 of δD, in cm³/s": {"100 °C": {"r²SCAN": -67.1, "PBEsol": -67.7, "RPBE": -62.1, "spread": 5.6}, "300 °C": {"r²SCAN": -46.3, "PBEsol": -46.7, "RPBE": -43.1, "spread": 3.6}, "400 °C": {"r²SCAN": -40.5, "PBEsol": -40.9, "RPBE": -37.8, "spread": 3.1}}, "limiting saddle, in r²SCAN": {"moving atoms": [{"element": "Zr", "off the straight line": 0.6, "neighbours": {"Si": "1 at 2.56, 1 at 2.60", "Zr": "1 at 2.91, 1 at 3.35"}, "Bader charge": 0.82, "moment": 0.77}, {"element": "Si", "off the straight line": 0.7, "neighbours": {"Si": "1 at 2.38, 1 at 2.50, 1 at 2.63, 1 at 3.08", "Zr": "1 at 2.56, 1 at 2.82, 1 at 2.95"}, "Bader charge": -0.46}, {"element": "Si", "off the straight line": 1.32, "neighbours": {"Si": "1 at 2.33, 1 at 2.36, 1 at 2.63", "Zr": "1 at 2.60, 1 at 2.88"}, "Bader charge": -0.36}, {"element": "Si", "off the straight line": 0.16, "neighbours": {"Si": "1 at 2.36, 1 at 2.41, 1 at 3.08", "Zr": "1 at 2.73, 1 at 3.10"}, "Bader charge": -0.5}], "structure": {"elements, in order": "Si24Zr12Si28Zr13", "positions": [[8.2494, -1.4192, 6.5], [8.2494, -4.888, 6.7831], [2.7498, 3.1448, 7.7004], [10.0826, -0.324, 7.9835], [0.9166, 0.7825, 9.4584], [8.2494, -2.6863, 9.7415], [11.9158, -1.4192, 6.5], [4.583, 4.3774, 6.7831], [6.4162, 3.1448, 7.7004], [13.749, -0.324, 7.9835], [4.583, 0.7825, 9.4584], [11.9158, -2.6863, 9.7415], [8.2494, 7.8462, 6.5], [8.2494, 4.3774, 6.7831], [10.0826, 3.1448, 7.7004], [2.7498, -0.324, 7.9835], [8.2494, 0.7825, 9.4584], [8.2494, 6.5791, 9.7415], [4.583, -1.4192, 6.5], [4.583, -4.888, 6.7831], [6.4162, -6.1206, 7.7004], [6.4162, -0.324, 7.9835], [11.9158, 0.7825, 9.4584], [4.583, -2.6863, 9.7415], [8.2494, -7.8682, 6.7025], [10.0826, -3.1404, 7.781], [8.2494, -5.6665, 9.6609], [4.583, 1.3972, 6.7025], [6.4162, 6.125, 7.781], [4.583, 3.5989, 9.6609], [8.2494, 1.3972, 6.7025], [2.7498, -3.1404, 7.781], [8.2494, 3.5989, 9.6609], [11.9158, 1.3972, 6.7025], [6.4162, -3.1404, 7.781], [4.583, -5.6665, 9.6609], [10.0724, -3.9021, 10.6636], [2.7534, 1.8293, 10.9679], [8.2632, -6.3812, 12.2614], [8.2515, -0.5561, 12.803], [10.0591, -1.6135, 13.8498], [10.1358, -5.2177, 13.8195], [8.1195, -6.0629, 14.6623], [6.4145, 5.3456, 10.7184], [6.4119, 1.8693, 10.9089], [4.5467, 2.9385, 12.284], [11.9144, -0.599, 12.8447], [6.4082, 7.5332, 13.8082], [7.9228, 3.678, 14.4431], [4.8758, 3.27, 14.6433], [10.0886, 5.3581, 10.6465], [10.0983, 1.8348, 10.9424], [8.2734, 2.9051, 12.2213], [0.9042, -0.6004, 12.8431], [2.756, -1.6407, 13.8227], [10.3087, 4.1764, 13.9005], [9.9828, 3.0618, 15.96], [6.4246, -3.91, 10.6696], [6.3965, -7.4197, 10.9593], [11.9295, 2.9389, 12.3766], [4.5733, -0.5497, 12.8368], [6.43, -1.5737, 13.8747], [5.9434, -5.2025, 14.1504], [12.1397, 2.3129, 15.4762], [10.0781, -0.9575, 10.7804], [8.2368, -3.4795, 12.689], [2.7278, 1.2744, 13.6412], [13.7417, -0.9566, 10.7841], [11.8617, -3.4693, 12.6343], [6.4229, 1.3016, 13.5445], [2.7487, -0.957, 10.7864], [8.2939, 5.7893, 12.6091], [10.0295, 1.3006, 13.684], [6.4228, -0.9499, 10.7842], [4.6083, -3.408, 12.5895], [6.4081, -8.0439, 13.6485], [0.4158, 11.0031, 16.0964]]}}}}, "in a cell of 114 sites, which isn't used": {"effective formation energy, eV": {"PBEsol": 1.82, "RPBE": 1.56}, "migration barrier, eV": {"along [001]": {"PBEsol": 1.11, "RPBE": 1.08}}}, "for reference, copper's adatom on (111), calculated alike": {"migration barrier, eV": {"r²SCAN": 0.05, "PBEsol": 0.05, "RPBE": 0.05}, "activation energy, with its formation, eV": {"r²SCAN": 0.94, "PBEsol": 0.99, "RPBE": 0.75}}, "doubts": ["In r²SCAN the Si vacancy on (130) forms for under 0.15 eV, so in equilibrium this face wouldn't stay as it was cut.", "Some of these results are doubtful; see the notes after them."], "notes_on_the_results": {"doubts": ["The potential's search left paths untried or unsettled that might be lower.", "Its lowest form, or one on its route, disturbs atoms half a cell apart, and so feels its own image. A larger cell could change its energies by more than in our tests. ", "A repeat in a wider cell, of 114 sites, isn't used, since it lacks a barrier, in some direction or method, that this one has.", "The search found other magnetic states, lower by up to 0.13 eV in r²SCAN, 0.03 eV in PBEsol and 0.06 eV in RPBE. Their energies are used, but their structures weren't relaxed again. r²SCAN tends to overstate metals' magnetism.", "In r²SCAN the Si adatom on (130) forms for under 0.15 eV, so in equilibrium this face wouldn't stay as it was cut."]}, "run_times": ["r²SCAN relaxation of the crystal, and its stresses in each functional, in the DFT code (6 atoms): 92 s on 16 vCPUs (AMD EPYC).", "r²SCAN relaxation of the clean face in the DFT code (19 atoms): 84 s on 16 vCPUs (Intel Xeon).", "r²SCAN relaxation (76 atoms): 28 s on 16 vCPUs (AMD EPYC).", "r²SCAN single point, with a search for lower electronic states, in the DFT code, 44 runs (76 to 115 atoms): 17 to 31 s each on one H100.", "PBEsol single point, with a search for lower electronic states, in the DFT code, 14 runs (76 to 115 atoms): 108 to 450 s each on 16 vCPUs (AMD EPYC, AMD EPYC 9755, Intel Xeon 6975P-C).", "RPBE single point, with a search for lower electronic states, in the DFT code, 11 runs (76 to 115 atoms): 164 to 618 s each on 16 vCPUs (AMD EPYC, AMD EPYC 9755, Intel Xeon, Intel Xeon 6975P-C).", "r²SCAN vibrations in the DFT code (76 atoms): 1,164 s on 16 vCPUs (AMD EPYC).", "search for forms and paths on a learned potential, 2 runs (77 to 115 atoms): 8,699 to 11,321 s each on 16 vCPUs (AMD EPYC).", "r²SCAN single points on proposed structures in the DFT code, 21 runs (77 to 115 atoms): 10 to 35 s each on one H100.", "r²SCAN relaxation, 43 runs (77 to 115 atoms): 9 to 26 s each on one H100.", "r²SCAN climbing-image elastic band in the DFT code, 51 runs (77 to 115 atoms): 19 to 197 s each on one H100.", "PBEsol single point, with a search for lower electronic states, in the DFT code, 41 runs (77 to 115 atoms): 13 to 34 s each on one H100.", "RPBE single point, with a search for lower electronic states, in the DFT code, 44 runs (77 to 115 atoms): 13 to 27 s each on one H100.", "r²SCAN vibrations, for some of the atoms, in the DFT code, 20 runs (77 to 115 atoms): 74 to 144 s each on one H100.", "r²SCAN vibrations in the DFT code (114 atoms): 67 s on one H100.", "r²SCAN single point, with a search for lower electronic states, in the DFT code, 11 runs (115 atoms): 199 to 585 s each on 16 vCPUs (AMD EPYC, AMD EPYC 9755, Intel Xeon, Intel Xeon 6975P-C).", "r²SCAN vibrations, for some of the atoms, in the DFT code (115 atoms): 10,140 s on 16 vCPUs (Intel Xeon).", "search for forms and paths on a learned potential (77 atoms): 4,522 s on 32 vCPUs (Intel Xeon)."]}